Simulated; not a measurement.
{"material": "A free film of rutile (P4₂/mnm) SnO2 with (110) faces, 4 layers of cations thick, in a 2×1 cell, at its crystal's own lattice, with 1 × (3 O replaced by 2 N) on each face of the cell", "series": ["A free film of rutile (P4₂/mnm) SnO2 with (110) faces, 4 layers of cations thick, in a 2×1 cell, at its crystal's own lattice, with both faces ended alike. What changes is the ending.", "A free film of a compound in the phase rutile (P4₂/mnm) with (110) faces, 4 layers of cations thick, in a 2×1 cell, at its crystal's own lattice, with 1 × (3 O replaced by 2 N) on each face of the cell. What changes is the compound."], "method": "Plane-wave PAW DFT in VASP 6.6.1, with static nuclei and a 600 eV cutoff, on a neutral periodic film of Sn16O26N4 with 14 Å of vacuum and a dipole correction. It was cut from the crystal's r²SCAN+rVV10 structure (indexed on a cell of 4.748, 4.748 and 3.201 Å at 90.0°, 90.0° and 90.0°), with a face of 6.401 × 6.715 Å at 90.0°. Energies are on a 2×2 k-mesh that is shifted off Γ. Levels are on a 3×4 one with Γ, which can miss a band's edge, and so are HSE06's energies, as differences from r²SCAN+rVV10's. One-shot HSE06 is HSE06's energy and levels on r²SCAN+rVV10's orbitals, without self-consistency. There is no vibrational energy, substrate or electrode. The learned potential PET-MAD, with an electrostatic term of ours, relaxed 489 arrangements of a face on 1 cut of the crystal, with the inside held, and then 48 whole films. It also relaxed 4 starts made from the forms that like films take at another thickness or strain, in a smaller cell or in a like compound. With steps from PET-MAD, r²SCAN+rVV10 relaxed 2 structures, and this is the lowest that keeps the phase. The others ended +0.09 eV from it. No larger cell was searched, and no other phase unless this film or a like one fell into it. Its cations were cut only as they can be in the face's smallest cell. Every atom was free, with no symmetry. The other functionals' values are single points on that structure and on its crystal's. By our own marks, a film keeps its phase if at most a twentieth of its middle layers' bonds break, as few are new, and as vectors they lie within 0.35 Å of the crystal's on average. A bond that moves by over 1.2 Å counts as broken.", "known_errors": ["We have no measured energy for this sort of ending.", "The crystals' ionisation energies in HSE06, one-shot or self-consistent, against 9 from photoemission on oxides and GaN: 7% off on average (our mark is 10%), and 3 are too large in size; the changes between them are 71% off (mark 50%), and 24 of 27 go the right way. This missed our marks.", "A search with twice the effort, from another seed, found a lower form, by over 0.02 J/m², in 3 of 34 films with an ending or moved ions that keep their phase. The largest gain was 0.09 J/m², or 8% of their mean surface energy.", "The records give the forms so found, but a film with no such start may have missed as much.", "In PBEsol, Quantum ESPRESSO's energies for each area differ from VASP's by 1.1% on average, in 82 of our bare films.", "On average over the 16 of our bare SnO2 films that had both, one-shot HSE06 differs from self-consistent HSE06 by 1.1% in the energy for each area, +0.05 eV (+0.6%) in the ionisation energy and +0.01 eV (+0.5%) in the gap."], "thickness_at_the_crystal's_density_nm": 1.34, "r²SCAN+rVV10_phase": "Of the 60 bonds that its middle has as cut, it has broken 0, and it has made 0 new. As vectors they lie 0.06 Å from the crystal's. The coordination there is 6.0. So it keeps its phase.", "energies": {"about": "The film's energy over that of its crystal and the gases, for the area of its two faces, so it's their mean. The cell takes up 4 NH3 and gives off 6 H2O, as free molecules at 0 K.", "surface_energy_J_per_m2": {"r²SCAN+rVV10": 2.887, "r²SCAN": 2.647, "PBEsol": 2.299, "LDA": 2.626, "one-shot HSE06": 2.403, "spread_as_percent_of_the_main_value": 20}, "the_compound's_usual_phase": "rutile (P4₂/mnm)", "the_film's_energy_over_that_phase's_crystal_and_the_gases_meV_per_cation": {"r²SCAN+rVV10": 968.2, "r²SCAN": 887.7, "PBEsol": 770.9, "LDA": 880.6, "one-shot HSE06": 805.7}, "coverage": "2.33 × (3 O replaced by 2 N) per nm²", "energy_of_the_change_from_the_bare_film_eV": {"for": "each (3 O replaced by 2 N)", "r²SCAN+rVV10": 3.679, "r²SCAN": 3.604, "PBEsol": 3.118, "LDA": 3.434, "one-shot HSE06": 3.185, "methods_agree_on_the_sign": "yes"}}, "r²SCAN+rVV10_stress": {"about": "The film's stress beyond its crystal's, as the mean of its two faces. It's positive where a face would shrink, and x is along the cell's first axis.", "surface_stress_N_per_m": {"xx": 0.1, "yy": 1.66, "xy": 0.52}}, "levels_eV": {"the_top's_vacuum_over_the_bottom's": {"r²SCAN+rVV10": 0.0, "r²SCAN": 0.0, "PBEsol": 0.0, "LDA": 0.0}, "about_the_edges": "Against the vacuum beside each face. The film's own edges are its last filled and first empty levels, wherever in the film they lie. The crystal's edges are those of the bulk, placed by the mean potential at the middle layers' cations, so they leave out surface states and confinement.", "the_film's_own_edges": {"r²SCAN+rVV10": {"top": {"ionisation_energy": 6.52, "electron_affinity": 5.96}, "bottom": {"ionisation_energy": 6.52, "electron_affinity": 5.96}, "gap": 0.56}, "one-shot HSE06": {"top": {"ionisation_energy": 7.28, "electron_affinity": 5.79}, "bottom": {"ionisation_energy": 7.28, "electron_affinity": 5.79}, "gap": 1.48}}, "the_crystal's_edges": {"r²SCAN+rVV10": {"top": {"ionisation_energy": 7.78, "electron_affinity": 6.01}, "bottom": {"ionisation_energy": 7.79, "electron_affinity": 6.01}, "gap": 1.78}, "one-shot HSE06": {"top": {"ionisation_energy": 8.65, "electron_affinity": 5.79}, "bottom": {"ionisation_energy": 8.66, "electron_affinity": 5.79}, "gap": 2.87}}, "change_in_the_crystal's_ionisation_energy_from_the_bare_film_as_the_faces'_mean": {"r²SCAN+rVV10": -0.53, "one-shot HSE06": -0.54, "methods_agree_on_the_sign": "yes"}}, "r²SCAN+rVV10_structure": {"about": "Coordinations are Hoppe's effective ones, with their weighted bond lengths. An anion's charge is Bader's, with its hydrogens'. A face's anions are those down to 1.2 Å under its outer layer of cations.", "space_group_within_0.05_A": "P2/c", "its_cut_leaves_two_like_faces": true, "the_crystal": {"coordination": 6.0, "bond_A": 2.061, "bader_charge_e": 2.61, "anions": ["8 O on 3 cations at 2.06 Å, -1.30 e"]}, "layers_of_cations_from_the_top": {"coordination": [4.9, 6.0, 6.0, 4.9], "bond_A": [2.062, 2.062, 2.062, 2.062], "bader_charge_e": [2.34, 2.6, 2.6, 2.34]}, "spacings_between_them_A": [3.363, 3.366, 3.363], "their_changes_from_the_crystal's_percent": [0.2, 0.2, 0.2], "each_face's_anions_and_any_foreign_ones_inside": {"top": ["2 N on 3 cations at 2.05 Å, -1.48 e", "1 O on 2 cations at 1.99 Å, -1.20 e", "3 O on 3 cations at 2.11 Å, -1.29 e"], "bottom": ["2 N on 3 cations at 2.05 Å, -1.48 e", "1 O on 2 cations at 1.99 Å, -1.20 e", "3 O on 3 cations at 2.11 Å, -1.29 e"]}, "cell_A": [[6.401, 0.0, 0.0], [0.0, 6.715, 0.0], [0.0, 0.0, 26.7]], "fractional_positions": {"O": "0.9994 0.0005 0.7387; 0.2558 0.2896 0.6936; 0.7430 0.7112 0.6936; 0.4994 0.0005 0.6452; 0.9994 0.0006 0.6369; 0.9994 0.4997 0.6124; 0.4994 0.4997 0.6104; 0.2511 0.8057 0.5638; 0.7477 0.1939 0.5636; 0.7477 0.8059 0.5631; 0.2512 0.1938 0.5630; 0.4994 0.5000 0.5140; 0.9994 0.4999 0.5132; 0.4994 0.9991 0.4868; 0.9994 0.9990 0.4860; 0.2476 0.3053 0.4370; 0.7512 0.6932 0.4369; 0.7511 0.3052 0.4365; 0.2477 0.6934 0.4362; 0.9994 0.9994 0.3896; 0.4994 0.9994 0.3876; 0.4994 0.4986 0.3631; 0.9994 0.4988 0.3548; 0.7557 0.7881 0.3064; 0.2430 0.2097 0.3063; 0.4993 0.4988 0.2613", "N": "0.7435 0.3187 0.7025; 0.2551 0.6821 0.7024; 0.2436 0.8172 0.2976; 0.7552 0.1806 0.2975", "Sn": "0.9993 0.5004 0.6904; 0.7680 0.0168 0.6893; 0.2307 0.9841 0.6893; 0.4994 0.5004 0.6868; 0.4994 0.9998 0.5653; 0.2478 0.4995 0.5626; 0.7510 0.5002 0.5626; 0.9994 0.9998 0.5617; 0.4994 0.4993 0.4383; 0.7478 0.9989 0.4374; 0.2510 0.9996 0.4374; 0.9994 0.4993 0.4347; 0.9994 0.9989 0.3132; 0.2681 0.5152 0.3107; 0.7307 0.4825 0.3107; 0.4994 0.9990 0.3096"}}, "run_times": ["a crystal's r²SCAN+rVV10 relaxation in VASP, with steps from PET-MAD (6 atoms): 398 s on 16 vCPUs (AMD EPYC).", "a search of the faces with the learned potential PET-MAD, 5 runs (24 to 46 atoms): 132 to 418 s each on 16 vCPUs (AMD EPYC).", "a film's r²SCAN+rVV10 relaxation in VASP, with steps from PET-MAD, 3 runs (24 to 46 atoms): 646 to 1,610 s each on 16 vCPUs (AMD EPYC).", "relaxations with the learned potential PET-MAD, 2 runs (46 atoms): 25 to 29 s each on 8 vCPUs (AMD EPYC, Intel Xeon).", "a film's single points in VASP, in r²SCAN+rVV10, r²SCAN, PBEsol and the LDA, with Bader's charges by critic2, 2 runs (24 to 46 atoms): 675 to 1,311 s each on 16 vCPUs (AMD EPYC, Intel Xeon).", "a film's one-shot HSE06 single point in VASP, after one in r²SCAN+rVV10 (46 atoms): 1,547 s on 32 vCPUs (Intel Xeon).", "a crystal's single points in VASP, in r²SCAN+rVV10, r²SCAN, PBEsol and the LDA, with Bader's charges by critic2, 2 runs (6 to 12 atoms): 240 to 449 s each on 8 vCPUs (AMD EPYC).", "a crystal's one-shot HSE06 single point in VASP, after one in r²SCAN+rVV10, 3 runs (6 to 12 atoms): 343 to 900 s each on 16 vCPUs (AMD EPYC, Intel Xeon).", "a crystal's single points in VASP, in r²SCAN+rVV10, r²SCAN, PBEsol and the LDA, with Bader's charges by critic2 (6 atoms): 265 s on 16 vCPUs (Intel Xeon).", "a film's one-shot HSE06 single point in VASP, after one in r²SCAN+rVV10 (24 atoms): 1,050 s on 16 vCPUs (Intel Xeon).", "a molecule's r²SCAN+rVV10 relaxation in VASP, and its single points in the other functionals, 2 runs (3 to 4 atoms): 344 to 457 s each on 16 vCPUs (AMD EPYC, Intel Xeon)."]}